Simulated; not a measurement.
{"material": "amorphous Si₇₃Ba₁₇Ge₁₀ oxide", "nominal_atomic_percent": {"Ba": 6.01, "Ge": 3.53, "O": 64.66, "Si": 25.8}, "how_its_cells_were_made": "The learned potential PET-MAD-S 1.6 cooled 6 melts of about 100 atoms (starting temperature 3700 to 4300 K) at 82 to 94 K/ps, with its pressure corrected to DFT's, to 45% of their starting temperature, and then to 300 K in a few ps. VASP, in r²SCAN+rVV10 without spin, then relaxed each glass's atoms and volume at 0 K. Springs kept the hot anions from pairing. So fast a quench leaves more disorder than a real glass has, and the composition may really crystallise or unmix.", "cell": "Number 6 of 6. One cell's values scatter about the glass's.", "atoms_in_the_cell": {"Ba": 6, "Ge": 3, "O": 64, "Si": 26}, "structure": {"method": "A learned potential's quench, last relaxed in r²SCAN+rVV10 by our DFT code.", "cubic_cell_side_angstrom": 11.568, "positions_angstrom": {"Ba": [[4.55, 1.17, 7.05], [10.77, 10.85, 0.31], [6.52, 11.54, 10.83], [7.34, 0.16, 3.21], [1.38, 2.92, 9.02], [3.01, 6.2, 0.5]], "Ge": [[5.75, 9.76, 8.15], [9.81, 1.21, 7.23], [2.43, 1.14, 0.21]], "O": [[10.25, 8.43, 4.42], [8.69, 0.08, 6.5], [10.2, 2.36, 6.0], [10.98, 6.55, 0.27], [5.76, 8.88, 3.78], [8.82, 7.48, 1.38], [11.31, 4.2, 4.56], [0.88, 9.6, 8.63], [4.72, 10.81, 8.97], [2.31, 0.52, 4.45], [8.31, 9.07, 6.07], [10.74, 9.55, 6.7], [1.07, 5.0, 10.46], [10.5, 2.81, 1.24], [6.24, 9.98, 1.39], [7.57, 10.08, 8.49], [0.89, 1.98, 2.83], [0.76, 7.09, 7.58], [1.41, 6.2, 4.07], [8.24, 2.71, 2.57], [3.43, 2.64, 3.63], [1.43, 0.05, 10.98], [5.85, 1.67, 1.03], [0.8, 9.93, 3.87], [9.2, 1.94, 8.7], [4.48, 5.86, 7.79], [7.64, 4.16, 4.68], [10.6, 6.13, 2.87], [1.16, 2.74, 6.5], [6.38, 1.76, 5.09], [1.07, 7.58, 10.17], [1.54, 10.63, 6.36], [9.89, 7.02, 6.67], [8.28, 3.39, 0.05], [3.92, 3.63, 1.23], [2.94, 0.7, 1.86], [7.69, 4.14, 9.27], [5.81, 3.74, 2.97], [7.79, 5.3, 2.29], [3.97, 8.46, 2.29], [11.21, 0.28, 7.85], [11.16, 8.55, 1.98], [3.58, 3.37, 7.93], [7.43, 5.85, 11.31], [0.86, 4.48, 2.15], [3.35, 9.81, 4.63], [3.05, 8.05, 8.35], [3.72, 7.3, 4.77], [8.78, 0.84, 0.73], [3.81, 1.84, 10.91], [5.71, 3.84, 11.0], [5.64, 8.06, 8.17], [10.54, 6.22, 9.21], [6.52, 1.7, 8.88], [7.74, 3.09, 6.95], [4.41, 6.87, 10.29], [11.09, 4.69, 7.14], [5.39, 3.97, 6.13], [6.19, 7.28, 1.58], [9.97, 10.69, 2.88], [1.4, 2.61, 0.36], [3.02, 4.98, 5.83], [3.66, 5.23, 3.23], [6.18, 10.48, 6.51]], "Si": [[0.1, 6.24, 10.4], [7.7, 2.69, 8.5], [7.78, 10.37, 6.89], [4.39, 7.15, 8.74], [2.39, 1.47, 3.18], [6.77, 3.2, 5.68], [7.4, 3.99, 3.12], [1.94, 10.57, 4.8], [0.48, 2.99, 1.62], [10.87, 9.49, 3.35], [5.65, 8.72, 2.1], [7.25, 4.32, 10.79], [0.24, 5.24, 3.47], [4.24, 3.78, 2.82], [8.93, 2.38, 1.11], [7.54, 6.48, 1.22], [2.95, 5.9, 4.54], [1.49, 8.08, 8.67], [10.94, 6.22, 7.62], [10.39, 7.15, 1.63], [4.15, 8.6, 3.95], [11.42, 3.47, 6.03], [4.12, 4.52, 6.99], [4.92, 2.69, 0.27], [9.8, 8.46, 5.96], [0.31, 10.44, 7.39]]}}, "density": {"method": "The volume that VASP's r²SCAN+rVV10 gave after the learned potential's quench.", "known_error": "It was 4% from the measured density (root mean square) in 45 oxide glasses and dense films.", "g_per_cm3": 3.0}, "thermal_conductivity": {"method": "Calculated by the harmonic theory of Allen and Feldman, in r²SCAN+rVV10 without spin, by our plane-wave PAW DFT code. That relaxed the cell's atoms again at its volume, to 0.003 eV/Å, and found its force constants by perturbation theory, at 500 eV and Γ. They were interpolated to 4×4×4 wavevectors, with the long-ranged forces of the Born charges. A mode's diffusivity sums its couplings to the others by the heat flux, and we gave that sum's delta function a Gaussian's standard deviation of 1.4 meV, which is four spacings of the lower half of the modes. The modes have Bose–Einstein statistics, and the structure is frozen at every temperature. Anharmonicity, the long free paths of sound waves, any electrons' heat and a film's interfaces are left out.", "known_error": "It usually reads low, and it failed its check on films. For about 55 bulk oxide glasses at room temperature, it gave a median 0.8 of the measured value, and 0.65 to 1.1 for eight in ten. About a quarter of those were measured as diffusivities, which we multiplied by our own heat capacities. For 19 oxide and nitride films the median was 0.8 too, but that range was 0.5 to 1.6, and it predicted the changes between one laboratory's films no better than assuming none. In–Zn and In–Ga–Zn oxides read 0.45 to 0.75, and no oxide of Hf or Zr could be checked. Other temperatures are nearly unchecked, and the cold values can be much lower still, as Si₃N₄'s was at 100 K.", "cautions": ["Some of these results are doubtful; see the notes after them."], "at_300_k_w_per_m_k": 0.679, "along_x_y_and_z_at_300_k_w_per_m_k": [0.765, 0.648, 0.624], "by_temperature_w_per_m_k": {"100 K": 0.381, "150 K": 0.498, "200 K": 0.578, "250 K": 0.636, "300 K": 0.679, "400 K": 0.739, "500 K": 0.777, "600 K": 0.802}, "notes_on_the_results": {"cautions": ["In this cell, some interpolated modes away from Γ are imaginary, and are left out."]}}, "dielectric_response": {"method": "Perturbation theory in r²SCAN+rVV10 by our DFT code, on a shifted 2×2×2 mesh, with the ions' part from the harmonic modes at Γ. One soft mode can dominate that part in a cell.", "known_error": "These weren't themselves checked against measurements. In 356 oxide cells both constants were a median 2% above those of a method in VASP, whose static constant erred by about 25% against measured oxides. That one was 1.6 to 1.8 times too high for five of nine films with much La or Zr, and only 0.4 to 0.6 of the four highest measured constants, those of Nb₂O₅, SrTa₂O₆, LaLuO₃ and a bismuth borate.", "electronic_dielectric_constant": 2.38, "static_dielectric_constant": 6.81, "mean_born_charges_e": {"Ba": 2.54, "Ge": 2.92, "O": -1.66, "Si": 3.16}}, "run_times": ["r²SCAN+rVV10 relaxation, perturbation theory with a field and Allen–Feldman sums in our DFT code (99 atoms): 439 s on 16 vCPUs (AMD EPYC)."]}